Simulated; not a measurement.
{"formula": "KNH2SeO3", "space_group": "P2_1/c", "property": "spin–orbit splittings at the band edges", "method": {"name": "r²SCAN with spin–orbit coupling", "program": "dft", "known_error": "In our tests on 11 semiconductors with no atom heavier than tellurium, r²SCAN's split-off energies were typically 5% under the measured ones (in Carrier and Wei, arXiv:cond-mat/0403409), while its gaps are usually too narrow, and its spin splittings have had only one test against measurement (Sakano et al., arXiv:1205.3005)."}, "notes": ["The bands, and so the gap, were made self-consistent with spin–orbit coupling, with no atom moved.", "The crystal has an inversion, which with time reversal keeps every level twofold, so no band's spins are split.", "Coordinates of k are in the reciprocal axes of the conventional cell.", "The remaining notes are on the crystal's structure and ground state.", "The gap in r²SCAN+rVV10 is typically 20 to 30% too narrow, by our tests."], "structure": {"cell": {"a": 7.827, "b": 7.229, "c": 7.454, "beta": 97.47}, "sites": [["K", "4e", 0.1522, 0.1283, 0.3897], ["N", "4e", 0.4342, 0.733, 0.9054], ["H", "4e", 0.4094, 0.6543, 0.7899], ["H", "4e", 0.4616, 0.1827, 0.1056], ["Se", "4e", 0.2532, 0.6133, 0.4076], ["O", "4e", 0.0857, 0.7479, 0.3998], ["O", "4e", 0.2346, 0.0361, 0.7419], ["O", "4e", 0.2958, -0.0018, 0.1007]], "relaxed_in": "r²SCAN+rVV10", "starting_structure": "a measured one from the Crystallography Open Database"}, "values": {"r²SCAN_gap_without_the_coupling_eV": 4.67, "r²SCAN_gap_with_the_coupling_eV": 4.67, "valence_top_at": "near k = (0, 0.37, 0)", "conduction_bottom_at": "Γ", "valence_spin_splitting_meV": 0, "valence_spin_splitting_coefficient_α_eV_Å": 0, "conduction_spin_splitting_meV": 0, "conduction_spin_splitting_coefficient_α_eV_Å": 0}, "ground_state": {"method": "r²SCAN+rVV10", "program": "dft", "energy_above_hull_meV_per_atom": 237, "magnetic_order": "none"}, "notes_on_the_results": {"notes": ["Without the coupling, neither edge is a threefold level that lies clear of the other bands, so no split-off energy is given.", "The remaining notes are on the crystal's structure and ground state.", "Its volume ends 5% smaller than in the measured structure from which it began. The calculation leaves out thermal and zero-point expansion."]}, "run_times": {"this_property": ["r²SCAN single point (32 atoms, 24 k-points): 14 s on 4 vCPUs (AMD EPYC).", "r²SCAN single point (32 atoms, 90 k-points): 10 s on 16 vCPUs (AMD EPYC).", "r²SCAN single point with band energies, 2 runs (32 atoms, 24 k-points): 9 s (bands at 29 k-points) and 19 s (bands at 81 k-points) on 16 vCPUs (AMD EPYC).", "r²SCAN+SOC single point with band energies (32 atoms, 24 k-points, with a search for the band edges over many further k-points): 21 s on 16 vCPUs (AMD EPYC).", "Together these used 17 vCPU-minutes."]}}